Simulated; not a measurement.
{"material": "amorphous Nb₀.₈Ba₀.₂O₁.₆N₀.₄ on 4H-SiC", "family": "amorphous insulators on GaN and silicon carbide", "design": {"channel": "4H-SiC", "host": "Nb", "guest": "Ba", "share": 0.2, "nitrogen": 0.2}, "what": "one periodic stack of amorphous Nb₀.₈Ba₀.₂O₁.₆N₀.₄ and 4H-SiC(0001), with two interfaces", "formula": "Ba6Nb24C120H24N14O57Si120", "method": "Quenched from the melt with the learned potential PET-MAD, and partly relaxed in r²SCAN with the channel's inner planes held. The barriers use this stack's line-up, HSE06 edges for the channel, and dielectric-dependent PBE0 edges for the vibrating glass. The channel is two mirrored halves, whose backs are capped with hydrogen and face each other across a gap.", "check_against_measurements": {"summary": "Barriers for holes were compared with 18 photoemission values from three groups, mostly of simple oxides on GaN. A change of insulator within one group's values was 0.63 eV off, against 1.03 eV for predicting no change, but among the metal oxides alone it was hardly better than predicting no change. Barriers for electrons failed the same check (1.6 eV off, no better than no change), and oxynitrides, the interface's own dipole and the other properties are unchecked.", "properties": {"barrier for holes": {"bar": "missed, with an error in a change of 0.63 eV, where 0.5 was allowed and predicting no change gives 1.03", "least_change_taken_as_resolved": "0.65 eV"}}, "failed": {"barrier for electrons": "an error in a change of 1.63 eV, against a bar of 0.50 and 1.60 for predicting no change"}}, "known_limit": "Against 12 measured cases on GaN and SiC, ten of this method's conduction edges were within about 0.8 eV, as often high as low. MgO's was about 3 eV too low, and that of an oxide of Al and Ti 1.5 eV too high. So a change in the barrier for electrons between insulators was no better than predicting none.", "caveats": ["By our own rule, a cell is partly crystallised if its cations' strongest Bragg peak is over half a perfect crystal's. Glassy ones have 0.15 to 0.4 of it, and some lie between.", "The hybrid's gaps of these glasses can miss those of real films by about 2 eV either way. Silica's is 9.9 eV against a measured 8.9 (Afanas'ev and Stesmans, 2000), and MgO's barriers on GaN are 2.3 eV for holes and 0.1 for electrons, against a measured 1.2 and 2.8 (Supardan and colleagues, 2019)."], "quench_ps": 13.8, "partly_crystallised": false, "strongest_bragg_peak_of_the_cations": 0.338, "barriers_ev": {"electrons": -0.398, "holes": 1.448}, "r2scan_gap_at_one_k_point_ev": 1.936, "largest_force_left_ev_angstrom": 0.205, "structure_from_learned_potential": {"lattice_angstrom": [[9.228, 5.328, 0.0], [-9.228, 5.328, 0.0], [0.0, 0.0, 49.754]], "sites_fractional": [["Si", 0.9986, 0.5016, 0.5506], ["Si", 0.1698, 0.838, 0.5513], ["Si", 0.9948, 0.0007, 0.553], ["Si", 0.1661, 0.3375, 0.5513], ["Si", 0.3332, 0.6707, 0.5512], ["Si", 0.3357, 0.1694, 0.5501], ["Si", 0.4964, 0.5021, 0.5498], ["Si", 0.6654, 0.8384, 0.55], ["Si", 0.4979, 0.0023, 0.5513], ["Si", 0.6676, 0.3389, 0.5505], ["Si", 0.8344, 0.6678, 0.5507], ["Si", 0.8356, 0.1698, 0.5505], ["C", 0.1655, 0.6691, 0.5387], ["C", 0.3338, 0.0029, 0.5376], ["C", 0.1652, 0.168, 0.5399], ["C", 0.3316, 0.5022, 0.5379], ["C", 0.4991, 0.837, 0.538], ["C", 0.5002, 0.3372, 0.5376], ["C", 0.6659, 0.6692, 0.539], ["C", 0.8331, 0.0028, 0.5377], ["C", 0.667, 0.1695, 0.5392], ["C", 0.8339, 0.5022, 0.5374], ["C", 0.0009, 0.8371, 0.5393], ["C", 0.0004, 0.3361, 0.538], ["Si", 0.1664, 0.6671, 0.5005], ["Si", 0.3333, 0.0002, 0.5001], ["Si", 0.1659, 0.1665, 0.5009], ["Si", 0.3327, 0.5001, 0.5001], ["Si", 0.4997, 0.8341, 0.5002], ["Si", 0.5, 0.334, 0.4999], ["Si", 0.6665, 0.667, 0.5004], ["Si", 0.8336, 0.0006, 0.5001], ["Si", 0.6667, 0.1669, 0.5006], ["Si", 0.8336, 0.5003, 0.5], ["Si", 0.0004, 0.8344, 0.5008], ["Si", 0.0002, 0.3338, 0.5002], ["C", 0.1667, 0.5, 0.4876], ["C", 0.3333, 0.8333, 0.4876], ["C", 0.1667, 1.0, 0.4876], ["C", 0.3333, 0.3333, 0.4876], ["C", 0.5, 0.6667, 0.4876], ["C", 0.5, 0.1667, 0.4876], ["C", 0.6667, 0.5, 0.4876], ["C", 0.8333, 0.8333, 0.4876], ["C", 0.6667, 1.0, 0.4876], ["C", 0.8333, 0.3333, 0.4876], ["C", 0.0, 0.6667, 0.4876], ["C", 0.0, 0.1667, 0.4876], ["Si", 0.1667, 0.5, 0.4496], ["Si", 0.3333, 0.8333, 0.4496], ["Si", 0.1667, 1.0, 0.4496], ["Si", 0.3333, 0.3333, 0.4496], ["Si", 0.5, 0.6667, 0.4496], ["Si", 0.5, 0.1667, 0.4496], ["Si", 0.6667, 0.5, 0.4496], ["Si", 0.8333, 0.8333, 0.4496], ["Si", 0.6667, 1.0, 0.4496], ["Si", 0.8333, 0.3333, 0.4496], ["Si", 0.0, 0.6667, 0.4496], ["Si", 0.0, 0.1667, 0.4496], ["C", 0.1667, 0.6667, 0.4369], ["C", 0.3333, 0.0, 0.4369], ["C", 0.1667, 0.1667, 0.4369], ["C", 0.3333, 0.5, 0.4369], ["C", 0.5, 0.8333, 0.4369], ["C", 0.5, 0.3333, 0.4369], ["C", 0.6667, 0.6667, 0.4369], ["C", 0.8333, 0.0, 0.4369], ["C", 0.6667, 0.1667, 0.4369], ["C", 0.8333, 0.5, 0.4369], ["C", 0.0, 0.8333, 0.4369], ["C", 0.0, 0.3333, 0.4369], ["Si", 0.1667, 0.6667, 0.399], ["Si", 0.3333, 0.0, 0.399], ["Si", 0.1667, 0.1667, 0.399], ["Si", 0.3333, 0.5, 0.399], ["Si", 0.5, 0.8333, 0.399], ["Si", 0.5, 0.3333, 0.399], ["Si", 0.6667, 0.6667, 0.399], ["Si", 0.8333, 0.0, 0.399], ["Si", 0.6667, 0.1667, 0.399], ["Si", 0.8333, 0.5, 0.399], ["Si", 0.0, 0.8333, 0.399], ["Si", 0.0, 0.3333, 0.399], ["C", 1.0, 0.5, 0.3864], ["C", 0.1667, 0.8333, 0.3864], ["C", 0.0, 0.0, 0.3864], ["C", 0.1667, 0.3333, 0.3864], ["C", 0.3333, 0.6667, 0.3864], ["C", 0.3333, 0.1667, 0.3864], ["C", 0.5, 0.5, 0.3864], ["C", 0.6667, 0.8333, 0.3864], ["C", 0.5, 1.0, 0.3864], ["C", 0.6667, 0.3333, 0.3864], ["C", 0.8333, 0.6667, 0.3864], ["C", 0.8333, 0.1667, 0.3864], ["Si", 1.0, 0.5, 0.3484], ["Si", 0.1667, 0.8333, 0.3484], ["Si", 0.0, 0.0, 0.3484], ["Si", 0.1667, 0.3333, 0.3484], ["Si", 0.3333, 0.6667, 0.3484], ["Si", 0.3333, 0.1667, 0.3484], ["Si", 0.5, 0.5, 0.3484], ["Si", 0.6667, 0.8333, 0.3484], ["Si", 0.5, 1.0, 0.3484], ["Si", 0.6667, 0.3333, 0.3484], ["Si", 0.8333, 0.6667, 0.3484], ["Si", 0.8333, 0.1667, 0.3484], ["C", 0.1667, 0.6667, 0.3357], ["C", 0.3333, 0.0, 0.3357], ["C", 0.1667, 0.1667, 0.3357], ["C", 0.3333, 0.5, 0.3357], ["C", 0.5, 0.8333, 0.3357], ["C", 0.5, 0.3333, 0.3357], ["C", 0.6667, 0.6667, 0.3357], ["C", 0.8333, 0.0, 0.3357], ["C", 0.6667, 0.1667, 0.3357], ["C", 0.8333, 0.5, 0.3357], ["C", 0.0, 0.8333, 0.3357], ["C", 0.0, 0.3333, 0.3357], ["H", 0.1667, 0.6667, 0.3142], ["H", 0.3333, 0.0, 0.3142], ["H", 0.1667, 0.1667, 0.3142], ["H", 0.3333, 0.5, 0.3142], ["H", 0.5, 0.8333, 0.3142], ["H", 0.5, 0.3333, 0.3142], ["H", 0.6667, 0.6667, 0.3142], ["H", 0.8333, 0.0, 0.3142], ["H", 0.6667, 0.1667, 0.3142], ["H", 0.8333, 0.5, 0.3142], ["H", 0.0, 0.8333, 0.3142], ["H", 0.0, 0.3333, 0.3142], ["Si", 0.997, 0.4996, 0.9998], ["Si", 0.166, 0.8363, 0.0007], ["Si", 0.9992, 0.0019, 0.0004], ["Si", 0.1653, 0.3344, 0.0004], ["Si", 0.3331, 0.6686, 0.9996], ["Si", 0.3329, 0.169, 1.0], ["Si", 0.4996, 0.4992, 0.0001], ["Si", 0.6658, 0.8333, 0.9991], ["Si", 0.4988, 0.9983, 0.9991], ["Si", 0.6651, 0.3329, 0.9984], ["Si", 0.8331, 0.6657, 0.0], ["Si", 0.8325, 0.1657, 0.0002], ["C", 0.166, 0.6683, 0.0122], ["C", 0.3336, 0.002, 0.0122], ["C", 0.1662, 0.1682, 0.0128], ["C", 0.3326, 0.5016, 0.0122], ["C", 0.4986, 0.8329, 0.0124], ["C", 0.4985, 0.333, 0.0126], ["C", 0.6663, 0.666, 0.0122], ["C", 0.833, 0.9999, 0.0127], ["C", 0.6652, 0.165, 0.0118], ["C", 0.8321, 0.4996, 0.0126], ["C", 0.9992, 0.8349, 0.0126], ["C", 0.9989, 0.334, 0.0126], ["Si", 0.1666, 0.667, 0.0504], ["Si", 0.3338, 0.0006, 0.0504], ["Si", 0.1667, 0.167, 0.0507], ["Si", 0.3334, 0.5006, 0.0505], ["Si", 0.4997, 0.8333, 0.0503], ["Si", 0.4999, 0.3333, 0.0504], ["Si", 0.6666, 0.6663, 0.0503], ["Si", 0.8331, 0.9999, 0.0505], ["Si", 0.6663, 0.1662, 0.0501], ["Si", 0.8329, 0.4997, 0.0504], ["Si", 0.9997, 0.8335, 0.0506], ["Si", 0.9996, 0.3334, 0.0506], ["C", 0.1667, 0.5, 0.0631], ["C", 0.3333, 0.8333, 0.0631], ["C", 0.1667, 1.0, 0.0631], ["C", 0.3333, 0.3333, 0.0631], ["C", 0.5, 0.6667, 0.0631], ["C", 0.5, 0.1667, 0.0631], ["C", 0.6667, 0.5, 0.0631], ["C", 0.8333, 0.8333, 0.0631], ["C", 0.6667, 1.0, 0.0631], ["C", 0.8333, 0.3333, 0.0631], ["C", 0.0, 0.6667, 0.0631], ["C", 0.0, 0.1667, 0.0631], ["Si", 0.1667, 0.5, 0.1012], ["Si", 0.3333, 0.8333, 0.1012], ["Si", 0.1667, 1.0, 0.1012], ["Si", 0.3333, 0.3333, 0.1012], ["Si", 0.5, 0.6667, 0.1012], ["Si", 0.5, 0.1667, 0.1012], ["Si", 0.6667, 0.5, 0.1012], ["Si", 0.8333, 0.8333, 0.1012], ["Si", 0.6667, 1.0, 0.1012], ["Si", 0.8333, 0.3333, 0.1012], ["Si", 0.0, 0.6667, 0.1012], ["Si", 0.0, 0.1667, 0.1012], ["C", 0.1667, 0.6667, 0.1139], ["C", 0.3333, 0.0, 0.1139], ["C", 0.1667, 0.1667, 0.1139], ["C", 0.3333, 0.5, 0.1139], ["C", 0.5, 0.8333, 0.1139], ["C", 0.5, 0.3333, 0.1139], ["C", 0.6667, 0.6667, 0.1139], ["C", 0.8333, 0.0, 0.1139], ["C", 0.6667, 0.1667, 0.1139], ["C", 0.8333, 0.5, 0.1139], ["C", 0.0, 0.8333, 0.1139], ["C", 0.0, 0.3333, 0.1139], ["Si", 0.1667, 0.6667, 0.1518], ["Si", 0.3333, 0.0, 0.1518], ["Si", 0.1667, 0.1667, 0.1518], ["Si", 0.3333, 0.5, 0.1518], ["Si", 0.5, 0.8333, 0.1518], ["Si", 0.5, 0.3333, 0.1518], ["Si", 0.6667, 0.6667, 0.1518], ["Si", 0.8333, 0.0, 0.1518], ["Si", 0.6667, 0.1667, 0.1518], ["Si", 0.8333, 0.5, 0.1518], ["Si", 0.0, 0.8333, 0.1518], ["Si", 0.0, 0.3333, 0.1518], ["C", 1.0, 0.5, 0.1644], ["C", 0.1667, 0.8333, 0.1644], ["C", 0.0, 0.0, 0.1644], ["C", 0.1667, 0.3333, 0.1644], ["C", 0.3333, 0.6667, 0.1644], ["C", 0.3333, 0.1667, 0.1644], ["C", 0.5, 0.5, 0.1644], ["C", 0.6667, 0.8333, 0.1644], ["C", 0.5, 1.0, 0.1644], ["C", 0.6667, 0.3333, 0.1644], ["C", 0.8333, 0.6667, 0.1644], ["C", 0.8333, 0.1667, 0.1644], ["Si", 1.0, 0.5, 0.2024], ["Si", 0.1667, 0.8333, 0.2024], ["Si", 0.0, 0.0, 0.2024], ["Si", 0.1667, 0.3333, 0.2024], ["Si", 0.3333, 0.6667, 0.2024], ["Si", 0.3333, 0.1667, 0.2024], ["Si", 0.5, 0.5, 0.2024], ["Si", 0.6667, 0.8333, 0.2024], ["Si", 0.5, 1.0, 0.2024], ["Si", 0.6667, 0.3333, 0.2024], ["Si", 0.8333, 0.6667, 0.2024], ["Si", 0.8333, 0.1667, 0.2024], ["C", 0.1667, 0.6667, 0.2151], ["C", 0.3333, 0.0, 0.2151], ["C", 0.1667, 0.1667, 0.2151], ["C", 0.3333, 0.5, 0.2151], ["C", 0.5, 0.8333, 0.2151], ["C", 0.5, 0.3333, 0.2151], ["C", 0.6667, 0.6667, 0.2151], ["C", 0.8333, 0.0, 0.2151], ["C", 0.6667, 0.1667, 0.2151], ["C", 0.8333, 0.5, 0.2151], ["C", 0.0, 0.8333, 0.2151], ["C", 0.0, 0.3333, 0.2151], ["H", 0.1667, 0.6667, 0.2366], ["H", 0.3333, 0.0, 0.2366], ["H", 0.1667, 0.1667, 0.2366], ["H", 0.3333, 0.5, 0.2366], ["H", 0.5, 0.8333, 0.2366], ["H", 0.5, 0.3333, 0.2366], ["H", 0.6667, 0.6667, 0.2366], ["H", 0.8333, 0.0, 0.2366], ["H", 0.6667, 0.1667, 0.2366], ["H", 0.8333, 0.5, 0.2366], ["H", 0.0, 0.8333, 0.2366], ["H", 0.0, 0.3333, 0.2366], ["Nb", 0.8568, 0.5352, 0.6108], ["O", 0.8998, 0.3146, 0.6872], ["O", 0.36, 0.1785, 0.583], ["O", 0.1928, 0.854, 0.5841], ["O", 0.6655, 0.8343, 0.9673], ["N", 0.4252, 0.9241, 0.703], ["O", 0.6724, 0.8577, 0.5829], ["Nb", 0.7616, 0.3731, 0.7014], ["O", 0.4862, 0.3542, 0.9167], ["O", 0.9844, 0.4886, 0.5838], ["O", 0.4767, 0.6218, 0.7946], ["O", 0.8341, 0.5276, 0.9172], ["Nb", 0.1662, 0.8731, 0.8208], ["O", 0.7986, 0.4719, 0.7887], ["Ba", 0.3918, 0.0929, 0.7477], ["N", 0.2138, 0.6669, 0.7411], ["Nb", 0.8004, 0.9899, 0.6088], ["O", 0.8672, 0.3698, 0.628], ["O", 0.314, 0.9859, 0.9222], ["N", 0.4025, 0.3603, 0.6384], ["Nb", 0.4251, 0.9185, 0.8747], ["O", 0.8466, 0.6685, 0.9671], ["O", 0.1636, 0.9038, 0.7202], ["Nb", 0.1633, 0.9951, 0.9397], ["O", 0.1648, 0.3359, 0.9671], ["N", 0.5408, 0.4574, 0.7524], ["Nb", 0.3625, 0.3501, 0.9403], ["N", 0.1587, 0.6993, 0.6887], ["O", 0.8518, 0.1723, 0.5839], ["Nb", 0.8567, 0.6677, 0.8052], ["O", 0.845, 0.1621, 0.9671], ["Nb", 0.3614, 0.5573, 0.6102], ["O", 0.7575, 0.0061, 0.6809], ["Nb", 0.3726, 0.7295, 0.7167], ["O", 0.7267, 0.6212, 0.8314], ["N", 0.9521, 0.1752, 0.6351], ["Nb", 0.3381, 0.984, 0.6101], ["O", 0.4901, 0.1755, 0.627], ["Ba", 0.6681, 0.2342, 0.9233], ["O", 0.1649, 0.164, 0.9257], ["Nb", 0.7817, 0.1491, 0.6603], ["O", 0.3409, 0.1413, 0.6833], ["O", 0.6674, 0.3574, 0.5832], ["O", 0.3175, 0.4827, 0.9239], ["Nb", 0.0156, 0.8778, 0.6357], ["O", 0.053, 0.6781, 0.8115], ["O", 0.3695, 0.5944, 0.6929], ["O", 0.3201, 0.169, 0.9664], ["O", 0.3252, 0.6693, 0.9658], ["O", 0.2521, 0.8999, 0.8558], ["Ba", 0.485, 0.6025, 0.8424], ["O", 0.4788, 0.8238, 0.8517], ["O", 0.8272, 0.8645, 0.633], ["Nb", 0.4978, 0.3433, 0.6074], ["O", 0.4942, 0.6776, 0.6334], ["O", 0.6751, 0.4725, 0.6284], ["N", 0.0072, 0.508, 0.9651], ["O", 0.6604, 0.3313, 0.9668], ["Nb", 0.1535, 0.5019, 0.9403], ["Ba", 0.6778, 0.7244, 0.9279], ["Nb", 0.2692, 0.9051, 0.6826], ["O", 0.5395, 0.7506, 0.737], ["O", 0.6159, 0.4298, 0.6857], ["O", 0.8394, 0.6568, 0.5831], ["O", 0.4838, 0.0017, 0.5841], ["O", 0.9936, 0.8779, 0.8163], ["O", 0.3231, 0.8972, 0.6433], ["Nb", 0.7308, 0.4807, 0.7544], ["O", 0.1765, 0.4712, 0.6309], ["Ba", 0.1706, 0.3514, 0.677], ["Ba", 0.6429, 0.7044, 0.6741], ["N", 0.4677, 0.8497, 0.9106], ["O", 0.1625, 0.3496, 0.5844], ["Nb", 0.0789, 0.7008, 0.7223], ["N", 0.9813, 0.6867, 0.6322], ["O", 0.1656, 0.8469, 0.9671], ["O", 0.4892, 0.4875, 0.967], ["O", 0.1895, 0.0272, 0.6214], ["Nb", 0.9673, 0.6389, 0.9404], ["Nb", 0.0076, 0.3332, 0.6115], ["O", 0.4831, 0.9802, 0.9661], ["O", 0.0104, 0.0139, 0.9668], ["Nb", 0.5768, 0.6427, 0.7642], ["O", 0.6399, 0.2144, 0.6706], ["O", 0.6716, 0.0226, 0.6294], ["N", 0.7784, 0.6934, 0.771], ["O", 0.4794, 0.4893, 0.5838], ["O", 0.9673, 0.9951, 0.5855], ["N", 0.8638, 0.5603, 0.7215], ["N", 0.6726, 0.2899, 0.7328], ["Nb", 0.3567, 0.8372, 0.9388], ["Nb", 0.9665, 0.1464, 0.9405], ["O", 0.2904, 0.9789, 0.7946], ["O", 0.842, 0.0164, 0.9184], ["O", 0.0642, 0.9094, 0.6704], ["O", 0.0076, 0.8364, 0.9245], ["O", 0.5573, 0.1033, 0.875], ["Nb", 0.4902, 0.2738, 0.663], ["N", 0.1603, 0.6646, 0.924], ["O", 0.01, 0.3236, 0.9228], ["N", 0.3446, 0.6707, 0.585]]}, "structure_after_r2scan": {"lattice_angstrom": [[9.228, 5.328, 0.0], [-9.228, 5.328, 0.0], [0.0, 0.0, 49.754]], "sites_fractional": [["Si", 0.998, 0.4977, 0.5502], ["Si", 0.1702, 0.8352, 0.5511], ["Si", 0.9974, 0.9984, 0.5518], ["Si", 0.1658, 0.3343, 0.5511], ["Si", 0.3339, 0.6686, 0.5513], ["Si", 0.3368, 0.166, 0.5508], ["Si", 0.4957, 0.4961, 0.5505], ["Si", 0.6664, 0.8341, 0.5499], ["Si", 0.4999, 0.9996, 0.5506], ["Si", 0.6676, 0.3357, 0.5507], ["Si", 0.8355, 0.665, 0.5505], ["Si", 0.8353, 0.1652, 0.5504], ["C", 0.1657, 0.6662, 0.5387], ["C", 0.3345, 0.0004, 0.5377], ["C", 0.1673, 0.1662, 0.5398], ["C", 0.3325, 0.4999, 0.5382], ["C", 0.5004, 0.834, 0.5379], ["C", 0.5001, 0.3333, 0.5379], ["C", 0.6655, 0.6645, 0.5393], ["C", 0.8336, 0.9994, 0.5375], ["C", 0.6681, 0.1674, 0.5391], ["C", 0.8336, 0.4992, 0.5374], ["C", 0.0017, 0.8343, 0.5389], ["C", 0.0, 0.3324, 0.5379], ["Si", 0.1664, 0.6666, 0.5005], ["Si", 0.3334, 1.0, 0.5001], ["Si", 0.1667, 0.1664, 0.5008], ["Si", 0.333, 0.4999, 0.5003], ["Si", 0.4999, 0.8335, 0.5002], ["Si", 0.4999, 0.3333, 0.5001], ["Si", 0.6661, 0.6659, 0.5005], ["Si", 0.8335, 0.0, 0.5], ["Si", 0.667, 0.1668, 0.5005], ["Si", 0.8334, 0.4997, 0.4999], ["Si", 0.0006, 0.8337, 0.5006], ["Si", 1.0, 0.3331, 0.5001], ["C", 0.1667, 0.5, 0.4876], ["C", 0.3333, 0.8333, 0.4876], ["C", 0.1667, 1.0, 0.4876], ["C", 0.3333, 0.3333, 0.4876], ["C", 0.5, 0.6667, 0.4876], ["C", 0.5, 0.1667, 0.4876], ["C", 0.6667, 0.5, 0.4876], ["C", 0.8333, 0.8333, 0.4876], ["C", 0.6667, 1.0, 0.4876], ["C", 0.8333, 0.3333, 0.4876], ["C", 0.0, 0.6667, 0.4876], ["C", 0.0, 0.1667, 0.4876], ["Si", 0.1667, 0.5, 0.4496], ["Si", 0.3333, 0.8333, 0.4496], ["Si", 0.1667, 1.0, 0.4496], ["Si", 0.3333, 0.3333, 0.4496], ["Si", 0.5, 0.6667, 0.4496], ["Si", 0.5, 0.1667, 0.4496], ["Si", 0.6667, 0.5, 0.4496], ["Si", 0.8333, 0.8333, 0.4496], ["Si", 0.6667, 1.0, 0.4496], ["Si", 0.8333, 0.3333, 0.4496], ["Si", 0.0, 0.6667, 0.4496], ["Si", 0.0, 0.1667, 0.4496], ["C", 0.1667, 0.6667, 0.4369], ["C", 0.3333, 0.0, 0.4369], ["C", 0.1667, 0.1667, 0.4369], ["C", 0.3333, 0.5, 0.4369], ["C", 0.5, 0.8333, 0.4369], ["C", 0.5, 0.3333, 0.4369], ["C", 0.6667, 0.6667, 0.4369], ["C", 0.8333, 0.0, 0.4369], ["C", 0.6667, 0.1667, 0.4369], ["C", 0.8333, 0.5, 0.4369], ["C", 0.0, 0.8333, 0.4369], ["C", 0.0, 0.3333, 0.4369], ["Si", 0.1667, 0.6667, 0.399], ["Si", 0.3333, 0.0, 0.399], ["Si", 0.1667, 0.1667, 0.399], ["Si", 0.3333, 0.5, 0.399], ["Si", 0.5, 0.8333, 0.399], ["Si", 0.5, 0.3333, 0.399], ["Si", 0.6667, 0.6667, 0.399], ["Si", 0.8333, 0.0, 0.399], ["Si", 0.6667, 0.1667, 0.399], ["Si", 0.8333, 0.5, 0.399], ["Si", 0.0, 0.8333, 0.399], ["Si", 0.0, 0.3333, 0.399], ["C", 1.0, 0.5, 0.3864], ["C", 0.1667, 0.8333, 0.3864], ["C", 0.0, 0.0, 0.3864], ["C", 0.1667, 0.3333, 0.3864], ["C", 0.3333, 0.6667, 0.3864], ["C", 0.3333, 0.1667, 0.3864], ["C", 0.5, 0.5, 0.3864], ["C", 0.6667, 0.8333, 0.3864], ["C", 0.5, 1.0, 0.3864], ["C", 0.6667, 0.3333, 0.3864], ["C", 0.8333, 0.6667, 0.3864], ["C", 0.8333, 0.1667, 0.3864], ["Si", 1.0, 0.5, 0.3484], ["Si", 0.1667, 0.8333, 0.3484], ["Si", 0.0, 0.0, 0.3484], ["Si", 0.1667, 0.3333, 0.3484], ["Si", 0.3333, 0.6667, 0.3484], ["Si", 0.3333, 0.1667, 0.3484], ["Si", 0.5, 0.5, 0.3484], ["Si", 0.6667, 0.8333, 0.3484], ["Si", 0.5, 1.0, 0.3484], ["Si", 0.6667, 0.3333, 0.3484], ["Si", 0.8333, 0.6667, 0.3484], ["Si", 0.8333, 0.1667, 0.3484], ["C", 0.1667, 0.6667, 0.3357], ["C", 0.3333, 0.0, 0.3357], ["C", 0.1667, 0.1667, 0.3357], ["C", 0.3333, 0.5, 0.3357], ["C", 0.5, 0.8333, 0.3357], ["C", 0.5, 0.3333, 0.3357], ["C", 0.6667, 0.6667, 0.3357], ["C", 0.8333, 0.0, 0.3357], ["C", 0.6667, 0.1667, 0.3357], ["C", 0.8333, 0.5, 0.3357], ["C", 0.0, 0.8333, 0.3357], ["C", 0.0, 0.3333, 0.3357], ["H", 0.1667, 0.6667, 0.3142], ["H", 0.3333, 0.0, 0.3142], ["H", 0.1667, 0.1667, 0.3142], ["H", 0.3333, 0.5, 0.3142], ["H", 0.5, 0.8333, 0.3142], ["H", 0.5, 0.3333, 0.3142], ["H", 0.6667, 0.6667, 0.3142], ["H", 0.8333, 0.0, 0.3142], ["H", 0.6667, 0.1667, 0.3142], ["H", 0.8333, 0.5, 0.3142], ["H", 0.0, 0.8333, 0.3142], ["H", 0.0, 0.3333, 0.3142], ["Si", 0.9966, 0.4993, 0.9999], ["Si", 0.1655, 0.8357, 0.001], ["Si", 0.9988, 0.0015, 0.0007], ["Si", 0.165, 0.3339, 0.0006], ["Si", 0.3324, 0.6681, 0.0], ["Si", 0.3325, 0.1686, 0.0003], ["Si", 0.4994, 0.4986, 0.0002], ["Si", 0.6654, 0.8329, 0.9992], ["Si", 0.4985, 0.9979, 0.9996], ["Si", 0.6647, 0.3318, 0.9984], ["Si", 0.8325, 0.6652, 0.0002], ["Si", 0.8322, 0.1653, 0.0003], ["C", 0.1655, 0.6679, 0.0123], ["C", 0.3333, 0.0018, 0.0123], ["C", 0.1659, 0.1677, 0.0129], ["C", 0.3326, 0.5013, 0.0122], ["C", 0.4983, 0.8324, 0.0125], ["C", 0.4987, 0.3327, 0.0126], ["C", 0.6659, 0.6656, 0.0121], ["C", 0.8326, 0.9995, 0.0127], ["C", 0.6652, 0.1647, 0.0118], ["C", 0.8314, 0.4988, 0.0125], ["C", 0.9986, 0.8343, 0.0126], ["C", 0.9986, 0.3335, 0.0126], ["Si", 0.1664, 0.6669, 0.0505], ["Si", 0.3337, 0.0006, 0.0505], ["Si", 0.1665, 0.167, 0.0507], ["Si", 0.3333, 0.5004, 0.0505], ["Si", 0.4997, 0.8331, 0.0504], ["Si", 0.4999, 0.3331, 0.0504], ["Si", 0.6665, 0.6661, 0.0503], ["Si", 0.8331, 0.9998, 0.0505], ["Si", 0.6663, 0.1661, 0.0501], ["Si", 0.8327, 0.4994, 0.0503], ["Si", 0.9995, 0.8334, 0.0507], ["Si", 0.9995, 0.3333, 0.0506], ["C", 0.1667, 0.5, 0.0631], ["C", 0.3333, 0.8333, 0.0631], ["C", 0.1667, 1.0, 0.0631], ["C", 0.3333, 0.3333, 0.0631], ["C", 0.5, 0.6667, 0.0631], ["C", 0.5, 0.1667, 0.0631], ["C", 0.6667, 0.5, 0.0631], ["C", 0.8333, 0.8333, 0.0631], ["C", 0.6667, 1.0, 0.0631], ["C", 0.8333, 0.3333, 0.0631], ["C", 0.0, 0.6667, 0.0631], ["C", 0.0, 0.1667, 0.0631], ["Si", 0.1667, 0.5, 0.1012], ["Si", 0.3333, 0.8333, 0.1012], ["Si", 0.1667, 1.0, 0.1012], ["Si", 0.3333, 0.3333, 0.1012], ["Si", 0.5, 0.6667, 0.1012], ["Si", 0.5, 0.1667, 0.1012], ["Si", 0.6667, 0.5, 0.1012], ["Si", 0.8333, 0.8333, 0.1012], ["Si", 0.6667, 1.0, 0.1012], ["Si", 0.8333, 0.3333, 0.1012], ["Si", 0.0, 0.6667, 0.1012], ["Si", 0.0, 0.1667, 0.1012], ["C", 0.1667, 0.6667, 0.1139], ["C", 0.3333, 0.0, 0.1139], ["C", 0.1667, 0.1667, 0.1139], ["C", 0.3333, 0.5, 0.1139], ["C", 0.5, 0.8333, 0.1139], ["C", 0.5, 0.3333, 0.1139], ["C", 0.6667, 0.6667, 0.1139], ["C", 0.8333, 0.0, 0.1139], ["C", 0.6667, 0.1667, 0.1139], ["C", 0.8333, 0.5, 0.1139], ["C", 0.0, 0.8333, 0.1139], ["C", 0.0, 0.3333, 0.1139], ["Si", 0.1667, 0.6667, 0.1518], ["Si", 0.3333, 0.0, 0.1518], ["Si", 0.1667, 0.1667, 0.1518], ["Si", 0.3333, 0.5, 0.1518], ["Si", 0.5, 0.8333, 0.1518], ["Si", 0.5, 0.3333, 0.1518], ["Si", 0.6667, 0.6667, 0.1518], ["Si", 0.8333, 0.0, 0.1518], ["Si", 0.6667, 0.1667, 0.1518], ["Si", 0.8333, 0.5, 0.1518], ["Si", 0.0, 0.8333, 0.1518], ["Si", 0.0, 0.3333, 0.1518], ["C", 1.0, 0.5, 0.1644], ["C", 0.1667, 0.8333, 0.1644], ["C", 0.0, 0.0, 0.1644], ["C", 0.1667, 0.3333, 0.1644], ["C", 0.3333, 0.6667, 0.1644], ["C", 0.3333, 0.1667, 0.1644], ["C", 0.5, 0.5, 0.1644], ["C", 0.6667, 0.8333, 0.1644], ["C", 0.5, 1.0, 0.1644], ["C", 0.6667, 0.3333, 0.1644], ["C", 0.8333, 0.6667, 0.1644], ["C", 0.8333, 0.1667, 0.1644], ["Si", 1.0, 0.5, 0.2024], ["Si", 0.1667, 0.8333, 0.2024], ["Si", 0.0, 0.0, 0.2024], ["Si", 0.1667, 0.3333, 0.2024], ["Si", 0.3333, 0.6667, 0.2024], ["Si", 0.3333, 0.1667, 0.2024], ["Si", 0.5, 0.5, 0.2024], ["Si", 0.6667, 0.8333, 0.2024], ["Si", 0.5, 1.0, 0.2024], ["Si", 0.6667, 0.3333, 0.2024], ["Si", 0.8333, 0.6667, 0.2024], ["Si", 0.8333, 0.1667, 0.2024], ["C", 0.1667, 0.6667, 0.2151], ["C", 0.3333, 0.0, 0.2151], ["C", 0.1667, 0.1667, 0.2151], ["C", 0.3333, 0.5, 0.2151], ["C", 0.5, 0.8333, 0.2151], ["C", 0.5, 0.3333, 0.2151], ["C", 0.6667, 0.6667, 0.2151], ["C", 0.8333, 0.0, 0.2151], ["C", 0.6667, 0.1667, 0.2151], ["C", 0.8333, 0.5, 0.2151], ["C", 0.0, 0.8333, 0.2151], ["C", 0.0, 0.3333, 0.2151], ["H", 0.1667, 0.6667, 0.2366], ["H", 0.3333, 0.0, 0.2366], ["H", 0.1667, 0.1667, 0.2366], ["H", 0.3333, 0.5, 0.2366], ["H", 0.5, 0.8333, 0.2366], ["H", 0.5, 0.3333, 0.2366], ["H", 0.6667, 0.6667, 0.2366], ["H", 0.8333, 0.0, 0.2366], ["H", 0.6667, 0.1667, 0.2366], ["H", 0.8333, 0.5, 0.2366], ["H", 0.0, 0.8333, 0.2366], ["H", 0.0, 0.3333, 0.2366], ["Nb", 0.8582, 0.5281, 0.6096], ["O", 0.8975, 0.2641, 0.6875], ["O", 0.3609, 0.1702, 0.5839], ["O", 0.1941, 0.8498, 0.584], ["O", 0.6647, 0.8338, 0.9674], ["N", 0.4353, 0.8742, 0.7035], ["O", 0.6772, 0.8466, 0.5828], ["Nb", 0.762, 0.3208, 0.7016], ["O", 0.4824, 0.3491, 0.9161], ["O", 0.9817, 0.4806, 0.5833], ["O", 0.5036, 0.564, 0.7994], ["O", 0.8334, 0.5234, 0.9173], ["Nb", 0.2062, 0.8161, 0.8175], ["O", 0.8334, 0.4203, 0.7875], ["Ba", 0.3936, 0.0599, 0.7444], ["N", 0.2228, 0.6066, 0.7405], ["Nb", 0.8142, 0.9722, 0.6083], ["O", 0.8611, 0.3598, 0.6273], ["O", 0.3162, 0.9887, 0.9238], ["N", 0.4052, 0.3261, 0.6425], ["Nb", 0.4778, 0.8867, 0.8733], ["O", 0.8447, 0.6661, 0.9671], ["O", 0.1724, 0.841, 0.7202], ["Nb", 0.1622, 0.9942, 0.9404], ["O", 0.1645, 0.3356, 0.9671], ["N", 0.5533, 0.4037, 0.7547], ["Nb", 0.3622, 0.3493, 0.9405], ["N", 0.1618, 0.6459, 0.686], ["O", 0.8506, 0.1611, 0.5838], ["Nb", 0.893, 0.6131, 0.805], ["O", 0.8444, 0.1616, 0.9671], ["Nb", 0.3461, 0.542, 0.6076], ["O", 0.7552, 0.9488, 0.6809], ["Nb", 0.3979, 0.689, 0.7199], ["O", 0.7734, 0.5597, 0.8329], ["N", 0.9491, 0.1569, 0.6346], ["Nb", 0.3449, 0.9694, 0.6095], ["O", 0.5057, 0.1635, 0.6263], ["Ba", 0.6662, 0.2281, 0.9233], ["O", 0.165, 0.1636, 0.9259], ["Nb", 0.7721, 0.0928, 0.6616], ["O", 0.3479, 0.0884, 0.6863], ["O", 0.6673, 0.3521, 0.5834], ["O", 0.3181, 0.4829, 0.9246], ["Nb", 0.0315, 0.861, 0.6381], ["O", 0.0917, 0.6235, 0.8074], ["O", 0.4021, 0.5619, 0.6955], ["O", 0.3194, 0.1689, 0.9666], ["O", 0.323, 0.6686, 0.966], ["O", 0.3079, 0.8454, 0.851], ["Ba", 0.5399, 0.5494, 0.8469], ["O", 0.5563, 0.7848, 0.859], ["O", 0.8447, 0.8492, 0.6324], ["Nb", 0.4988, 0.3316, 0.6095], ["O", 0.4745, 0.6383, 0.6334], ["O", 0.6774, 0.4805, 0.627], ["N", 0.007, 0.5077, 0.9652], ["O", 0.6602, 0.3272, 0.9667], ["Nb", 0.1526, 0.5034, 0.9407], ["Ba", 0.6741, 0.7291, 0.9276], ["Nb", 0.2794, 0.8517, 0.6825], ["O", 0.549, 0.7023, 0.7433], ["O", 0.6219, 0.38, 0.6855], ["O", 0.8449, 0.6549, 0.5829], ["O", 0.4898, 0.9962, 0.5836], ["O", 0.0331, 0.8215, 0.8166], ["O", 0.3338, 0.8777, 0.6425], ["Nb", 0.7438, 0.4217, 0.7552], ["O", 0.1653, 0.458, 0.6296], ["Ba", 0.1753, 0.3577, 0.6753], ["Ba", 0.6463, 0.6461, 0.6684], ["N", 0.4721, 0.8417, 0.9127], ["O", 0.1618, 0.3459, 0.5843], ["Nb", 0.0898, 0.6396, 0.7208], ["N", 0.9944, 0.6726, 0.631], ["O", 0.1648, 0.8464, 0.9674], ["O", 0.4893, 0.4856, 0.967], ["O", 0.2029, 0.0161, 0.624], ["Nb", 0.9651, 0.6389, 0.9404], ["Nb", 0.9936, 0.3158, 0.6113], ["O", 0.4834, 0.9794, 0.9665], ["O", 0.0104, 0.0131, 0.967], ["Nb", 0.5958, 0.5882, 0.7678], ["O", 0.6338, 0.1579, 0.6717], ["O", 0.6719, 0.9833, 0.6297], ["N", 0.7992, 0.6394, 0.7729], ["O", 0.4716, 0.4735, 0.5846], ["O", 0.9762, 0.9929, 0.5846], ["N", 0.8711, 0.5057, 0.7222], ["N", 0.6784, 0.2362, 0.7335], ["Nb", 0.3568, 0.8387, 0.9396], ["Nb", 0.968, 0.1486, 0.9407], ["O", 0.3197, 0.9262, 0.7906], ["O", 0.8448, 0.0173, 0.9187], ["O", 0.0749, 0.8731, 0.6729], ["O", 0.0078, 0.8366, 0.9244], ["O", 0.5989, 0.0746, 0.8733], ["Nb", 0.4846, 0.223, 0.6641], ["N", 0.1599, 0.6654, 0.924], ["O", 0.0106, 0.3247, 0.9228], ["N", 0.343, 0.6728, 0.5852]]}, "definitions": "The barrier for holes is the channel's valence edge less the insulator's, and that for electrons is the insulator's conduction edge less the channel's. By our own rule, the glass's valence edge passes over one filled level for every 20 anions, which in oxides usually puts it 0.2 to 0.7 eV under the highest, and with nitrogen can put it further. Its conduction edge passes over up to as many empty levels that are spread over fewer than ten atoms.", "run_times": ["r²SCAN and HSE06 on the channel's crystal (8 atoms): 8 s on 16 vCPUs (Intel Xeon).", "melt, quench and vibrations of the glass with PET-MAD, 6 runs (105 atoms): 2,653 to 2,904 s each on 4 vCPUs (AMD EPYC).", "r²SCAN relaxation of the glass in the DFT code, 6 runs (105 atoms): 193 to 1,558 s each on 16 vCPUs (AMD EPYC, Intel Xeon).", "levels of the glass in the DFT code, once with HSE06 and twice with dielectric-dependent PBE0, 6 runs (105 atoms): 345 to 548 s each on 16 vCPUs (AMD EPYC, Intel Xeon).", "melt and quench of the insulator on the channel with PET-MAD, 10 runs (269 atoms): 1,257 to 3,657 s each on 16 vCPUs (AMD EPYC).", "r²SCAN relaxation of the stack in the DFT code, 10 runs (365 atoms): 200 to 943 s each on 16 vCPUs (AMD EPYC, Intel Xeon)."]}